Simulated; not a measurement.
{"formula": "C13H16O3", "space_group": "P2_1", "property": "Bader charges", "method": {"name": "r²SCAN+rVV10, with Bader's analysis of the density", "program": "our DFT code", "known_error": "In our tests on over 100 crystals, our DFT code's and VASP's mean charges of an element differed by 0.01 e in the median, and by about 0.3 e at most, in perchlorates, where our DFT code's match a calculation with all the electrons."}, "notes": ["Sites are numbered by element in the order of the structure's list, and are given only where an element's atoms differ by 0.05 e or more.", "A Bader charge is not an oxidation state: in a salt it's usually smaller, and in an alloy it also counts how the atoms share the space.", "Our own script averages the atoms' charges, and gives any maximum of the density on a bond between two like atoms of a non-metal or metalloid to those atoms.", "The remaining notes are on the crystal's structure and ground state.", "In a crystal of molecules, the gap in r²SCAN+rVV10 was typically 35 to 45% narrower than by G₀W₀ in our tests."], "structure": {"cell": {"a": 8.067, "b": 6.196, "c": 10.927, "beta": 97.07}, "sites": [["C", "2a", 0.0351, 0.0043, 0.4463], ["C", "2a", 0.1188, 0.1884, 0.2589], ["C", "2a", 0.1686, 0.0263, 0.3611], ["C", "2a", 0.1896, 0.8677, 0.9802], ["C", "2a", 0.192, 0.8014, 0.3064], ["C", "2a", 0.2234, 1, 0.8834], ["C", "2a", 0.2641, 0.6655, 0.9963], ["C", "2a", 0.2852, 0.9737, 0.5704], ["C", "2a", 0.3241, 0.0856, 0.4519], ["C", "2a", 0.3302, 0.9314, 0.8002], ["C", "2a", 0.3626, 0.0686, 0.6918], ["C", "2a", 0.3734, 0.5965, 0.915], ["C", "2a", 0.405, 0.7285, 0.8178], ["H", "2a", 0.0011, 0.1387, 0.2065], ["H", "2a", 0.0753, 0.7458, 0.2549], ["H", "2a", 0.1011, 0.3491, 0.2951], ["H", "2a", 0.104, 0.9229, 0.0427], ["H", "2a", 0.1661, 0.1586, 0.8721], ["H", "2a", 0.2147, 0.1957, 0.1965], ["H", "2a", 0.2316, 0.6811, 0.3769], ["H", "2a", 0.238, 0.5619, 0.0717], ["H", "2a", 0.2593, 0.3765, 0.5009], ["H", "2a", 0.2869, 0.8119, 0.2435], ["H", "2a", 0.3164, 0.8024, 0.5667], ["H", "2a", 0.3171, 0.233, 0.7014], ["H", "2a", 0.4375, 0.0158, 0.4237], ["H", "2a", 0.4341, 0.4404, 0.9282], ["H", "2a", 0.489, 0.6739, 0.7538], ["H", "2a", 0.4968, 0.0764, 0.6857], ["O", "2a", 0.1153, 0.4992, 0.583], ["O", "2a", 0.1021, 0.9834, 0.5635], ["O", "2a", 0.3522, 0.309, 0.465]], "relaxed_in": "r²SCAN+rVV10", "starting_structure": "a measured one from the Crystallography Open Database"}, "values": {"mean_charges_e": {"C": 0.18, "H": 0.08, "O": -1.19}, "charges_of_unlike_sites_e": {"C1": 1.61, "C2": -0.02, "C3": 0.05, "C4": -0.05, "C5": -0.03, "C6": -0.04, "C7": -0.06, "C8": 0.39, "C9": 0.56, "C10": -0.01, "C11": 0.03, "C12": -0.04, "C13": -0.05, "H1": 0.04, "H2": 0.02, "H3": 0.04, "H4": 0.04, "H5": 0.03, "H6": 0.01, "H7": 0.03, "H8": 0.04, "H9": 0.62, "H10": 0.02, "H11": 0.06, "H12": 0.05, "H13": 0.06, "H14": 0.06, "H15": 0.03, "H16": 0.05, "O1": -1.25, "O2": -1.13, "O3": -1.19}, "mean_basin_volumes_Å3": {"C": 9.3, "H": 6.4, "O": 15.0}}, "ground_state": {"method": "r²SCAN+rVV10", "program": "our DFT code", "energy_above_hull_meV_per_atom": 141, "magnetic_order": "none"}, "notes_on_the_results": {"notes": ["The remaining notes are on the crystal's structure and ground state.", "Its volume ends 6% smaller than in the measured structure from which it began. The calculation leaves out thermal and zero-point expansion."]}, "run_times": {"this_property": ["Our DFT code, r²SCAN+rVV10 single point with Bader charges (64 atoms, 72 k-points): 39 s on 16 vCPUs (AMD EPYC)."]}}